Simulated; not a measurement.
{"formula": "Fe4CoGa2", "space_group": "R-3m", "property": "pair of antisites", "of": {"defect": "Fe and Ga on each other's sites", "charge": 0}, "method": {"name": "r²SCAN supercell, relaxed in a fixed cell", "program": "dft", "known_error": "It wasn't checked against measurement; in our tests larger cells changed it by up to 0.52 eV, and may change it by more where the two atoms aren't neighbours or leave their sites."}, "notes": ["Two nearby atoms of unlike elements, from among Co, Fe and Ga, were exchanged in a ferromagnetic supercell of 77 atoms that repeats every 10.3 Å, and all atoms were relaxed in the fixed cell.", "An element's sites are numbered in the order in which the structure lists them.", "The remaining notes are on the crystal's structure and ground state.", "r²SCAN puts the magnetic metals Cr, Fe and Co too low in energy beside many of their compounds, so one that has been made can seem unstable, most of all where that element is among its competing phases.", "r²SCAN can give a metal moments that are too large, or that the real one lacks, and can choose the wrong order."], "structure": {"cell": {"a": 4.099, "c": 17.492}, "sites": [["Fe", "6c", 0, 0, 0.137], ["Fe", "6c", 0, 0, 0.4326], ["Co", "3a", 0, 0, 0], ["Ga", "6c", 0, 0, 0.2812]], "relaxed_in": "r²SCAN", "starting_structure": "a calculated one from the Alexandria database"}, "values": {"energy_to_exchange_two_nearby_atoms_eV": -0.17}, "ground_state": {"method": "r²SCAN", "program": "dft", "energy_above_hull_meV_per_atom": 64, "magnetic_order": "ferromagnetic"}, "notes_on_the_results": {"notes": ["The cheapest pair is Fe1–Ga (2.52 Å), whose exchange takes −0.17 eV. Since that is below zero, the crystal is lower with some atoms exchanged than in this order.", "The mean distance to the atoms that were nearest to each site goes from 2.51 to 2.53 Å with Ga on Fe1's site (7 Fe and 1 Co) and from 2.61 to 2.62 Å with Fe on Ga's site (1 Ga, 7 Fe and 3 Co, which end at 2.45 to 2.98 Å). Those atoms are each site's nearest before the swap, and needn't be so afterwards.", "The exchanged atoms' moments: Fe +2.9 μB, against +2.7 on its own site. Each is counted in a sphere whose size follows the atom's shortest bond, so part of a change can come from that. It changes the crystal's net moment by +0.82 μB.", "A learned potential (PET-OMat) gave DFT its first guesses, and found no other low minimum by pushing the atoms around this pair, leaving aside any in which it goes back. Also relaxed: Co–Fe2 (2.94 Å), 0.11 eV higher; Fe1–Ga (2.79 Å), 0.15 eV higher; Co–Fe1 (2.40 Å), 0.15 eV higher; Fe2–Ga (2.51 Å), 0.21 eV higher; Fe2–Ga (2.65 Å), 0.39 eV higher; Co–Ga (2.54 Å), 0.67 eV higher. Part of that comparison is only on the relaxation's coarser k-points."]}, "run_times": {"this_property": ["The learned potential PET-OMat, relaxations of a supercell with an antisite pair (77 atoms, 7 defect positions): 33 s on 16 vCPUs (AMD EPYC).", "r²SCAN relaxation in a fixed cell, 6 runs (77 atoms, 3×3×3 k-mesh, spin-polarised): from 4.5 min (5 steps) to 8.6 min (4 steps) on 16 vCPUs, summing to 39 min.", "r²SCAN relaxation in a fixed cell, 2 runs (77 atoms, 3×3×3 k-mesh, spin-polarised, 5 steps): 14 to 16 s each on one H100 GPU.", "r²SCAN single point, 5 runs (77 atoms, 3×3×3 k-mesh, spin-polarised): 4.3 to 6.8 min each on 16 vCPUs, summing to 24 min.", "r²SCAN single point, 5 runs (77 atoms, spin-polarised): from 10 s (3×3×3 k-mesh) to 36 s (180 k-points) on one H100 GPU, summing to 81 s.", "r²SCAN single point, 2 runs (7 atoms, spin-polarised): 37 s (297 k-points) and 16 min (1,980 k-points) on 4 vCPUs.", "r²SCAN single point, 3 runs (77 atoms, 180 k-points, spin-polarised): 9.4 to 14 min each on 32 vCPUs, summing to 34 min.", "Together these used 36 vCPU-hours and 1.9 min of an H100.", "Its runs, timed or not, include those on the perfect crystal."]}}